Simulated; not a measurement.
{"formula": "Ca(H2SO4)2(HSO4)2", "space_group": "P-1", "property": "surface energy and band edges", "of": {"face": "(0 1 1)", "termination": "H, with O at 0.12 Å, H at 0.82 Å, SO2 (out of SO3) at 1.49 Å, H at 2.30 Å, O (out of SO3) at 2.53 Å, O at 2.96 Å and 2 O at 4.20 Å beneath it as cut"}, "method": {"name": "r²SCAN+rVV10 on a slab", "program": "dft"}, "notes": ["The cut isn't flat, but goes round some atoms.", "The cut breaks only hydrogen bonds, 6.8 H···O (1.51 to 1.58 Å) per nm², for the two new faces together.", "The slab is bare and stoichiometric. A learned potential (PET-OMat) chose its cut and starting positions, from which r²SCAN+rVV10 relaxed it.", "The remaining notes are on the crystal's structure and ground state.", "The gap in r²SCAN+rVV10 is typically 20 to 30% too narrow, by our tests."], "caution": "Some of these results are doubtful; see the notes after them.", "values": {"surface_energy_J_per_m2": null, "ionisation_energy_eV": null, "electron_affinity_eV": null}, "structure": {"cell": {"a": 5.262, "b": 7.854, "c": 8.13, "alpha": 88.18, "beta": 73.66, "gamma": 78.32}, "sites": [["Ca", "1a", 0, 0, 0], ["H", "2i", 0.2522, 0.0333, 0.4141], ["H", "2i", 0.2896, 0.4723, 0.6553], ["H", "2i", 0.3273, 0.5304, 0.1911], ["S", "2i", 0.0806, 0.3398, 0.26], ["S", "2i", 0.4697, 0.8205, 0.2481], ["O", "2i", 0.0325, 0.754, 0.8418], ["O", "2i", 0.1468, 0.5452, 0.6054], ["O", "2i", 0.2266, 0.464, 0.1349], ["O", "2i", 0.2594, 0.2406, 0.3489], ["O", "2i", 0.2732, 0.1276, 0.7744], ["O", "2i", 0.3482, 0.8738, 0.1101], ["O", "2i", 0.273, 0.9045, 0.4202], ["O", "2i", 0.4896, 0.6325, 0.2758]], "relaxed_in": "r²SCAN+rVV10", "starting_structure": "a calculated one from the Materials Project", "slab": {"atoms": 81, "thickness_A": 16.2, "surface_cell": {"a": 5.26, "b": 11.12, "gamma": 93.6}}}, "ground_state": {"method": "r²SCAN+rVV10", "program": "dft", "energy_above_hull_meV_per_atom": 4, "magnetic_order": "none"}, "notes_on_the_results": {"notes": ["More than 3.5 Å below the face, neighbouring atoms move 0.6 Å against each other as the slab relaxes, so it may no longer be a piece of this crystal. So its figures are unreliable, and none is given as a value.", "The remaining notes are on the crystal's structure and ground state.", "Learned potentials relaxed some other structures of this formula and put them higher, and DFT didn't calculate them, so one may still be lower."], "on_the_method": {"known_error": "None applies, since it gives no value."}}, "run_times": {"this_property": ["The learned potential PET-OMat, first guess at the structure, which DFT may not use (27 atoms): 12 s on 4 vCPUs (AMD EPYC).", "The learned potential PET-OMat, screening and relaxations of candidate slabs, 3 runs (at most 128 atoms): from 2.9 min (1 face) to 8.8 min (12 faces) on 16 vCPUs (Intel Xeon), summing to 17 min.", "r²SCAN+rVV10 relaxation in a fixed cell, 7 runs (cell with vacuum): from 35 s (54 atoms, 12 k-points, 8 steps) to 93 s (81 atoms, 8 k-points, 13 steps) on 16 vCPUs (AMD EPYC), summing to 7.4 min.", "r²SCAN+rVV10 single point, 13 runs: from 7 s (27 atoms, 48 k-points) to 34 s (108 atoms, 8 k-points, cell with vacuum) on 16 vCPUs (AMD EPYC), summing to 4.2 min.", "r²SCAN+rVV10 single point with band energies, 4 runs: from 5 s (27 atoms, 32 k-points, bands at 1 k-point) to 76 s (108 atoms, 8 k-points, bands at 22 k-points, cell with vacuum) on 16 vCPUs (AMD EPYC), summing to 3.8 min.", "r²SCAN+rVV10 single point with band energies (27 atoms, 18 k-points, bands at 1 k-point): 11 s on 4 vCPUs (AMD EPYC).", "HSE06 single point with band energies (27 atoms, 18 k-points, bands at 1 k-point): 13 s on 16 vCPUs (AMD EPYC).", "HSE06 single point, 3 runs (6 k-points, cell with vacuum): from 50 s (54 atoms) to 1.9 min (81 atoms) on 16 vCPUs (AMD EPYC), summing to 3.6 min.", "Together these used 9.7 vCPU-hours.", "These runs were for 4 cuts of its faces together."]}}